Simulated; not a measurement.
{"formula": "CsH2F3", "space_group": "P2_12_12_1", "property": "orbital make-up of the electronic states", "method": {"name": "r²SCAN, with Löwdin's projections of the states", "program": "our DFT code", "known_error": "In our tests on 61 crystals, our DFT code and VASP agreed within 0.05 eV on a centre and 1 point on a share nine times in ten, but another choice of orbitals often changes a share by 10 to 60% of itself, and typically moves a centre by 0.1 eV, or by 0.3 for an early metal's d and 0.7 for a metal's p."}, "notes": ["Our DFT code projects the states on free atoms' orbitals, made orthogonal by Löwdin's method, and our own script averages over energy, so counts and shares are approximate.", "A shell's centre is the mean energy of the middle 80% of its filled states, over all its element's atoms, and its marks are the means around their 10% and 90% points. Its count includes its share of the bonds, so a formally empty shell has one too.", "What a shell has below the lowest energy that is counted, as in the 2s bands of N, O and F, is left out, so its count can be short.", "Energies are from the valence-band top, and states are counted down to −12 eV, or −17 for Cs 5p. A shell may have gaps between its marks, so its centre is a mean and needn't be a level. Weight in a distant band can pull a mark far out, and the centre too.", "The shares of the highest filled and the lowest empty state are means over any states that are degenerate with them. Those within 0.3 eV can differ, since a flatter band nearby can outweigh that state.", "The empty d shell of Cs isn't projected on, so the other atoms' shares take in part of that weight.", "These states are calculated without spin–orbit coupling, which would split Cs 5p.", "The remaining notes are on the crystal's structure and ground state.", "The gap of a halide in r²SCAN is typically 25 to 35% too narrow, by our tests."], "caution": "Some of these results are doubtful; see the notes after them.", "values": {"filled_shells": {"Cs 5p": {"electrons_per_atom": 6.0, "centre_eV": -3.67, "lower_mark_eV": -4.1, "upper_mark_eV": -2.6}, "H 1s": {"electrons_per_atom": 0.3, "centre_eV": -4.9, "lower_mark_eV": -5.5, "upper_mark_eV": -3.5}, "F 2p": {"electrons_per_atom": 5.7, "centre_eV": -1.12, "lower_mark_eV": -4.7, "upper_mark_eV": -0.2}}, "shares_within_0.3_eV_of_the_valence_band_top_percent": {"F 2p": 97, "the rest": 3}, "shares_within_0.3_eV_of_the_conduction_band_bottom_percent": {"H 1s": 6, "F 2p": 1, "the rest": 92}, "shares_of_the_highest_filled_state_percent": {"F 2p": 95, "the rest": 5}, "shares_of_the_lowest_empty_state_percent": {"H 1s": 6, "F 2p": 1, "the rest": 93}}, "structure": {"cell": {"a": 7.399, "b": 9.014, "c": 11.399}, "sites": [["Cs", "4a", 0.0182, 0.1446, 0.3898], ["Cs", "4a", 0.0228, 0.2159, 0.8407], ["H", "4a", 0.0229, 0.235, 0.1158], ["H", "4a", 0.038, 0.4105, 0.5589], ["H", "4a", 0.2034, 0.4795, 0.3811], ["H", "4a", 0.2122, 0.0036, 0.1281], ["F", "4a", 0.0643, 0.8725, 0.8896], ["F", "4a", 0.077, 0.8086, 0.4005], ["F", "4a", 0.1587, 0.1446, 0.1373], ["F", "4a", 0.1724, 0.4624, 0.4972], ["F", "4a", 0.236, 0.0993, 0.6257], ["F", "4a", 0.236, 0.4888, 0.2963]], "relaxed_in": "r²SCAN", "starting_structure": "a calculated one from the Materials Project"}, "ground_state": {"method": "r²SCAN", "program": "our DFT code", "energy_above_hull_meV_per_atom": 0, "magnetic_order": "none"}, "notes_on_the_results": {"notes": ["The highest energy at which Cs 5p holds most of the states is −3.15 eV, and the next band begins 1.85 eV above that.", "The rest of the states lies in shells that aren't named, such as most elements' outer s, or in no orbital, as between the atoms. At the conduction-band bottom it is so large that the named shells are a poor description. Most metals' empty p shells aren't projected on, so their neighbours' counts and shares take in part of that weight."]}, "run_times": {"this_property": ["Our DFT code, r²SCAN single point with density of states (48 atoms, 36 k-points, 240-point k-mesh for the density of states): 2.8 min on 16 vCPUs (AMD EPYC)."]}}